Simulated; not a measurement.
{"formula": "Ag5SbS4", "space_group": "Cmc2_1", "property": "point defect", "of": {"defect": "S on Sb's site"}, "method": {"name": "r²SCAN supercell at one k-point, searched from several starting structures in PBEsol, corrected for its size, and set against HSE06's band edges", "program": "VASP 6.6.1, with our DFT code for the band edges and the permittivity, and pydefect 0.10.1 for the correction"}, "notes": ["Charges from +1 to −1 were calculated, in a supercell of 60 atoms whose images lie 11.5 Å apart. There, at one mean-value k-point, away from Γ, VASP relaxed eleven defect structures with PBEsol, and then, with r²SCAN, the best at each charge that the defect held. A relaxation stops, often at its first step in the second functional, once it is predicted to gain under 4 meV more in the first or 8 meV in the second, and that gain is counted. One that runs out of steps may have up to 50 meV left. The size correction (after Kumagai and Oba) uses a static permittivity taken as 15.2 to 19.0 by axis. In our DFT code's perturbation theory with r²SCAN a polar vibration is too near zero in frequency to fix the permittivity, and that vibration is taken as real and very soft.", "The band edges are HSE06's, by our DFT code, 1.6 eV apart. Aligned by the mean electrostatic potential, HSE06's valence-band top lies 0.45 eV below r²SCAN's, and its conduction-band bottom 0.11 eV above r²SCAN's, whose gap is 1.00 eV with the supercell's settings. These values leave out spin–orbit coupling, which narrows the ground state's gap by 0.03 eV. Unless it is said below, a deep level stays put while those edges move, so its depth changes by that edge's shift.", "Only the nearest neighbours are listed, so longer bonds may be left out.", "The remaining notes are on the crystal's structure and ground state.", "r²SCAN puts Cu's and Ag's filled d levels too high, so such a compound's gap is typically 0.6 to 1.1 eV too narrow, and can close."], "caution": "Some of these results are doubtful; see the notes after them.", "structure": {"cell": {"a": 7.79, "b": 12.387, "c": 8.811}, "sites": [["Ag", "4a", 0, 0.1426, 0], ["Ag", "8b", 0.1927, 0.0592, 0.3485], ["Ag", "8b", 0.1845, 0.3776, 0.161], ["Sb", "4a", 0, 0.3267, 0.5645], ["S", "4a", 0, 0.0254, 0.6522], ["S", "4a", 0, 0.4843, 0.9713], ["S", "8b", 0.2318, 0.2659, 0.3974]], "relaxed_in": "r²SCAN", "starting_structure": "a measured one from the Crystallography Open Database"}, "values": {"stable_charges": null, "transition_levels": null, "formation_energy_with_fermi_level_at_valence_band_top_eV": null, "formation_energy_with_fermi_level_in_mid_gap_eV": null}, "ground_state": {"method": "r²SCAN", "program": "our DFT code", "energy_above_hull_meV_per_atom": 8, "magnetic_order": "none"}, "notes_on_the_results": {"notes": ["The defect's levels aren't settled, since at a charge of −1 the whole cell rearranged. Started from the same rearrangement, the perfect supercell gains nothing that matters in PBEsol, so the rearrangement is the defect's own, and reaches too far for this cell.", "The study goes on without counting those runs of the defect, so none of the numbers below is settled. As the Fermi level rises through the gap, the defect's charge goes from +1 to 0, then −1. (+1/0) lies 0.59 eV above the valence-band top and 0.97 eV below the conduction-band bottom. (0/−1) lies 0.87 eV above the valence-band top and 0.69 eV below the conduction-band bottom. A missing state could only deepen the donor level.", "At a charge of +1, it has 3 S at 2.06 to 2.18 Å, where Sb had 3 S at 2.45 to 2.48 Å, and lies 0.5 Å off the site. At a charge of 0, with one unpaired electron and 55% of the atoms' spin on two S, it has 2 S at 2.05 Å, where Sb had 3 S at 2.45 to 2.48 Å (of which 1 S is now 2.94 Å away), and lies 0.6 Å off the site. At a charge of −1, it has 2 S at 2.07 Å, where Sb had 3 S at 2.45 to 2.48 Å (of which 1 S is now 3.35 Å away), and lies 0.7 Å off the site.", "Formation energy, not settled: 1.02 eV with the Fermi level in mid-gap (0.43 eV at the valence-band top and 0.33 eV at the conduction-band bottom), under the conditions of growth that favour the defect most, with chemical potentials, counted from the elements at 0 K, of −0.04 eV for S and −0.91 eV for Sb, in equilibrium with solid Ag₂S from the Materials Project, solid Ag₃SbS₃ from the Materials Project and solid AgS₂ (structure by analogy). Under the conditions that favour it least, it costs 0.85 eV more. These energies put the crystal 8 meV per atom above its competing phases of other formulas, which is within the functional's error, so it is taken as level with them, which narrows the chemical potentials' range or fixes them.", "At a charge of −1 the defect can capture a hole from the valence-band top, which frees 0.87 eV. Its luminescence isn't settled, since its levels aren't, so these numbers are only for information. The atoms then move, by 11.1 amu^½ Å in mass-weighted distance, and give 0.28 eV to phonons, so the emission peaks at 0.59 eV. Of that relaxation, 0.09 eV is the correction for the cell's size, mostly for the ions' polarisation beyond it. The motion and its forces are only those within the cell. By the forces that set off that motion, the phonons' mean energy is 19 meV, and so the Huang–Rhys factor is 15. That makes the band 0.17 eV wide at half its height in the cold, and 0.29 eV at 300 K. The two states' parabolas cross 0.31 eV up, which is the classical barrier to capture without light. Any error in HSE06's gap passes into these energies.", "At a charge of −1 at least one starting structure didn't settle, or rearranged the whole cell, and is left out.", "These further numbers aren't settled. Another state at a charge of −1 isn't counted, since the whole cell rearranged. If it is counted, then by r²SCAN's own states, at +1, 0 and −1, (0/−1) lies 0.74 eV above the valence-band top. The formation energy in mid-gap is then 0.98 eV, under the conditions of growth that favour the defect most."], "on_the_method": {"known_error": "This sort of defect wasn't checked systematically, but donors' levels deeper than 0.1 eV were 0.4 eV from measured ones on average, and anion vacancies' 0.6 eV; formation energies were 0.5 eV off for Schottky and Frenkel pairs, nearly all in halides, and a like calculation of neutral oxygen vacancies was 0.8 eV off."}}, "run_times": {"this_property": ["Our DFT code, r²SCAN single point (20 atoms, 36 k-points): 21 s on 4 vCPUs (AMD EPYC).", "Our DFT code, HSE06 single point with band energies (20 atoms, 45 k-points, bands at 1 k-point): 5.5 min on 16 vCPUs (AMD EPYC).", "Our DFT code, r²SCAN single point with band energies (20 atoms, 48 k-points, bands at 4 k-points): 32 s on 4 vCPUs (AMD EPYC).", "Our DFT code, r²SCAN DFPT Γ-point phonons, permittivity and Born charges with their ground state (20 atoms, 60 k-points, further k-points of its own for the field's response): 5.0 min on 16 vCPUs (AMD EPYC).", "Our DFT code, r²SCAN DFPT Γ-point phonons with their ground state (20 atoms, 240 k-points): 7.7 min on 16 vCPUs (AMD EPYC).", "pydefect, finite-size charge corrections, 12 runs: 2 s each on 4 vCPUs, summing to 24 s.", "Its runs, timed or not, include those on the perfect crystal, and any on an element, but not those behind its hull of competing phases."]}}